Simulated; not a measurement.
{"formula": "Cu2CoSnS4", "space_group": "I-42m", "property": "the electronic and static permittivities, Born charges and optical vibrations at Γ", "method": {"name": "the dielectric response, starting from the crystal as relaxed in r²SCAN0", "program": "our DFT code", "run_in": "r²SCAN, with PBEsol+U's ε∞", "as_run": ["A magnet's response isn't set up here in r²SCAN0, so the crystal was relaxed again in r²SCAN. Its cell is then 2.1% smaller, and its gap on the k-mesh is 0.74 eV."], "in_general": "Perturbation theory gives the electronic permittivity and, except in most magnets, the Born charges. Where it can't take the ground state's functional, another stands in. Harmonic vibrations give the ions' part. Against measurements, r²SCAN's electronic permittivity was typically 5% off (HSE06's 2%), at worst 31% high or 66% low, and the top frequency 3%. Across 120 crystals, r²SCAN's static permittivity was typically 4% off below 20, and 21% above. Our DFT code gives the electrons' response and force constants. A repeat uses VASP. Our own scripts take slopes where runs give only forces or Berry phases, impose symmetry and sum rules, find the modes, and apply Gonze and Lee's formulas."}, "caution": "Some of these results are doubtful; see the notes after them.", "structure": {"cell": {"a": 5.403, "c": 10.835}, "sites": [["Cu", "4d", 0, 0.5, 0.25], ["Co", "2a", 0, 0, 0], ["Sn", "2b", 0, 0, 0.5], ["S", "8i", 0.2441, 0.2441, 0.1296]], "relaxed_in": "r²SCAN0", "starting_structure": "a measured one from the Crystallography Open Database"}, "values": {"electronic_permittivity": "12.91 (in PBEsol+U, on the structure from r²SCAN)", "static_permittivity": 14.7, "refractive_index": "3.592 (in PBEsol+U, on the structure from r²SCAN)", "birefringence": "0.12 (in PBEsol+U, on the structure from r²SCAN)", "lowest_optical_vibration_at_Γ_in_cm⁻¹": "82 (in r²SCAN)", "highest_vibration_at_Γ_without_the_longitudinal_shift_in_cm⁻¹": "343 (in r²SCAN)", "highest_vibration_at_Γ_with_the_longitudinal_shift_in_cm⁻¹": 345}, "notes_on_the_results": {"notes": ["A magnet's response isn't set up here in r²SCAN0, so the crystal was relaxed again in r²SCAN. Its cell is then 2.1% smaller, and its gap on the k-mesh is 0.74 eV.", "Our DFT code calculated the vibrations at Γ and the Born charges in r²SCAN, from the forces and the Berry phases with atoms moved, for the relaxed crystal, in its magnetic order and averaged over that order's domains. Perturbation theory here doesn't take that functional with spin, so the electronic permittivity is PBEsol+U's, on the same structure. HSE06 gave no electronic permittivity. The response to a field didn't converge with the k-points of our usual mesh, and no finer one was run. So PBEsol stood in, with a U of 3.32 eV on Co. In our tests PBEsol+U's value was 8 to 34% above HSE06's in seven magnets, so it doesn't compare well with another crystal's in HSE06.", "Electronic permittivity ε∞, with the ions held: 12.62 in the plane of a and b and 13.48 along c, with a mean of 12.91. Well below the gap and above the vibrations, the mean gives a refractive index of 3.592, and the birefringence is 0.120, with the higher index for a field along c.", "Born charges in e, as means over directions: Cu +0.62, Co +1.31 (principal values +1.01, +1.46 and +1.46), Sn +3.24 (principal values +2.81, +3.45 and +3.45), S −1.45 (principal values −2.26, −1.19 and −0.89).", "Static permittivity, with the ions free and the cell held: 14.7 in the plane of a and b and 14.7 along c, with a mean of 14.7. Of the 1.81 that the ions add to the mean, 0.53 comes from the vibration at 328 cm⁻¹ (kinetic energy 83% S and 16% Sn), 0.45 from that at 254 cm⁻¹ (74% S and 22% Cu) and 0.24 from that at 314 cm⁻¹ (59% S and 31% Co). The lowest vibration that adds 0.1 or more is at 111 cm⁻¹ (48% Sn, 33% Co and 17% S), and adds 0.10. The polar vibrations' mean frequency, weighted by what each adds and taken over inverse squares, is 224 cm⁻¹. That leaves out those under 109 cm⁻¹, which together add only 0.08.", "Optical vibrations at Γ, without the longitudinal shift, in cm⁻¹: 82* (×2), 89, 109* (×2), 111*, 158*, 168* (×2), 254* (×2), 283, 289, 306, 308* (×2), 314*, 316, 328* (×2), 343*. Those marked * are infrared-active. The lowest one's kinetic energy is 48% Cu, 27% Sn and 16% S, and the highest one's 85% S. With the field that a long polar wave brings, the highest frequency in any direction is 345 cm⁻¹.", "For comparison, the crystal was relaxed again and calculated wholly in PBEsol, with a U of 3.32 eV on Co. Its volume there is 1.7% smaller. That gives a mean electronic permittivity of 13.16 and a static one of 15.0, with the lowest vibration at 80 cm⁻¹."], "on_the_method": {"caveats": ["Our DFT code calculated the vibrations at Γ and the Born charges in r²SCAN, from the forces and the Berry phases with atoms moved, for the relaxed crystal, in its magnetic order and averaged over that order's domains. Perturbation theory here doesn't take that functional with spin, so the electronic permittivity is PBEsol+U's, on the same structure. HSE06 gave no electronic permittivity. The response to a field didn't converge with the k-points of our usual mesh, and no finer one was run. So PBEsol stood in, with a U of 3.32 eV on Co. In our tests PBEsol+U's value was 8 to 34% above HSE06's in seven magnets, so it doesn't compare well with another crystal's in HSE06."]}}, "run_times": {"this_calculation": ["Our DFT code, r²SCAN single point (16 atoms, 30 k-points, spin-polarised): 23 s on 4 vCPUs (Intel Xeon).", "Our DFT code, r²SCAN single point, 2 runs (16 atoms, spin-polarised): 26 s (128 k-points) and 42 s (192 k-points) on 16 vCPUs (Intel Xeon).", "Our DFT code, r²SCAN relaxation (16 atoms, 64 k-points, spin-polarised, 5 steps): 17 s on 16 vCPUs (AMD EPYC).", "Our DFT code, r²SCAN single point with band energies, 2 runs (16 atoms, 128 k-points, spin-polarised): 32 s (bands at 40 k-points) and 1.8 min (bands at 143 k-points) on 16 vCPUs.", "Our DFT code, r²SCAN finite-difference Γ-point phonons with their ground state (16 atoms, 128 k-points, spin-polarised): 24 min on 16 vCPUs (AMD EPYC).", "Our DFT code, r²SCAN single point with Berry-phase polarisation, 25 runs (16 atoms, 7×7×7 k-mesh, spin-polarised): 5.3 to 15 min each on 16 vCPUs, summing to 3.7 h.", "Our DFT code, HSE06 single point (16 atoms, 30 k-points, spin-polarised): 47 s on 16 vCPUs (AMD EPYC).", "Our DFT code, HSE06 DFPT permittivity and Born charges with their ground state (16 atoms, 30 k-points, spin-polarised): 1.7 h on 32 vCPUs (Intel Xeon).", "Our DFT code, PBEsol+U single point, 6 runs (16 atoms, spin-polarised): from 8 s (25 k-points, light settings) to 29 s (30 k-points) on 4 vCPUs, summing to 91 s.", "Our DFT code, PBEsol+U single point, 3 runs (16 atoms, spin-polarised): from 13 s (144 k-points) to 99 s (192 k-points) on 16 vCPUs, summing to 2.1 min.", "Our DFT code, PBEsol+U search for the lowest filling of the orbitals, 3 runs (16 atoms, 15 k-points, spin-polarised, light settings): 13 to 29 s each on 4 vCPUs, summing to 65 s.", "Our DFT code, PBEsol+U single point with band energies, 4 runs (16 atoms, spin-polarised): from 18 s (128 k-points, bands at 21 k-points) to 81 s (128 k-points, bands at 142 k-points) on 16 vCPUs, summing to 3.1 min.", "Our DFT code, PBEsol+U DFPT permittivity and Born charges with their ground state (16 atoms, 128 k-points, spin-polarised): 14 min on 32 vCPUs (AMD EPYC).", "Our DFT code, PBEsol+U relaxation (16 atoms, 64 k-points, spin-polarised, 5 steps): 12 s on 16 vCPUs (AMD EPYC).", "Our DFT code, PBEsol+U DFPT Γ-point phonons, permittivity and Born charges with their ground state (16 atoms, 144 k-points, spin-polarised): 36 min on 32 vCPUs (AMD EPYC).", "Together these used 148 vCPU-hours."]}}